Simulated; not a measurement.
{"formula": "BeH2Br2", "space_group": "C2/c", "property": "relaxed structure and formation energy", "method": {"name": "r²SCAN+rVV10", "program": "dft", "known_error": "On layered crystals in our tests, it missed measured formation enthalpies by 0.08 eV per atom and volumes by 1.9% on average. Its competing phases and elements may have used any of our builds. Put on one zero, their energies agreed within 0.13 meV per atom in nine of ten, but about one magnetic run in fifty ended in another state."}, "notes": ["The hull is built from a list of measured and predicted phases of these elements, in the same method. Most of those were relaxed by a learned potential and then loosely by DFT, which in a few left the potential's cell as it was.", "The formation energy leaves out zero-point energy, which matters with so much hydrogen.", "The crystal's structure is within 0.1 Å of space group P4_2/mmc.", "The formation energy is relative to hcp Be, H₂ molecules and solid Br₂.", "Our list of phases has no other structure of this formula, so none was compared.", "The gap in r²SCAN+rVV10 is typically 20 to 30% too narrow, by our tests."], "values": {"formation_energy_eV_per_atom": -0.665, "energy_above_hull_meV_per_atom": 19, "cohesive_energy_eV_per_atom": 2.97, "band_gap_eV": 4.89, "gap_is_direct": false, "least_direct_gap_eV": 5.09, "density_g_per_cm3": 3.08, "volume_Å3_per_atom": 18.44, "magnetic_order": "none", "dimensions_of_bonding": 2, "is_polar": false, "nearest_neighbours_Å": {"H–H": 0.74, "Be–Br": 2.21}, "neighbours": {"Be": "4 Br at 2.21 Å [BeBr₄ tetrahedron]", "H": "1 H at 0.74 Å", "Br": "2 Be at 2.21 Å (107° apart)"}, "shortest_distances_of_other_pairs_Å": {"Be–Be": 3.56}, "lowest_mixture_of_other_formulas": [{"formula": "BeBr2", "space_group": "Ibam", "share_of_atoms": 0.6, "formation_energy_eV_per_atom": -1.137, "structure_is_from": "the Materials Project"}, {"formula": "H2", "space_group": "I4/mmm", "share_of_atoms": 0.4, "formation_energy_eV_per_atom": -0.004, "structure_is_from": "the Materials Project"}], "energy_above_that_mixture_meV_per_atom": 19}, "structure": {"cell": {"a": 5.033, "b": 5.032, "c": 14.566, "beta": 90.08}, "sites": [["Be", "4e", 0, 0.0009, 0.25], ["H", "8f", 0.1983, 0.3024, 0.9975], ["Br", "8f", 0.2496, 0.249, 0.6601]], "relaxed_in": "r²SCAN+rVV10", "before_relaxation": {"source": "a calculated one from the Alexandria database", "space_group": "C2/c", "cell": {"a": 5.062, "b": 5.053, "c": 16.843, "beta": 92.49}, "sites": [["Be", "4e", 0, 0.0511, 0.25], ["H", "8f", 0.2108, 0.2937, 0.9858], ["Br", "8f", 0.2386, 0.199, 0.6718]]}}, "notes_on_the_results": {"notes": ["DFT reaches this structure both by itself and after a learned potential has taken the relaxation's first steps. No distortion of lower symmetry was looked for, except any that an order of spins or orbitals brings, so the crystal may be unstable against one.", "Through its 4 Br, Be shares corners with 4 Be (Be–Br–Be 107°).", "The strongest bonds, judged by their lengths, form layers and separate H₂ groups, and the shortest contact between those is H–H at 2.82 Å. That joins two of one kind of part, and not parts of different kinds.", "No moments survive from a start with parallel spins.", "The band gap is indirect, from the zone-boundary point k = (0.5, 0.5, 0) to the zone-boundary point k = (0, 0, 0.5). The least direct gap lies at Γ. Here k is in the reciprocal axes of the conventional cell."]}, "run_times": {"relaxation_and_ground_state": ["The learned potential PET-MAD, first guess at the structure, which DFT may not use (10 atoms): 15 s on 4 vCPUs (AMD EPYC).", "r²SCAN+rVV10 single point, 2 runs (10 atoms, 48 k-points, spin-polarised): 13 to 14 s each on 4 vCPUs (Intel Xeon).", "r²SCAN+rVV10 relaxation, 3 runs (10 atoms): from 5 s (256 k-points, 2 steps) to 10 s (48 k-points, 12 steps) on 16 vCPUs, summing to 21 s.", "r²SCAN+rVV10 relaxation, 2 runs (10 atoms, 32 k-points): 5 s (2 steps) and 12 s (9 steps) on 4 vCPUs (Intel Xeon).", "r²SCAN+rVV10 single point with band energies (10 atoms, 50 k-points, bands at 78 k-points): 5 s on 16 vCPUs (Intel Xeon).", "r²SCAN+rVV10 single point with band energies, 2 runs (10 atoms, 50 k-points): 6 s (bands at 10 k-points) and 8 s (bands at 17 k-points) on 4 vCPUs (Intel Xeon).", "Together these used 12 vCPU-minutes."]}}